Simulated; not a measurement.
{"formula": "Ba2Mg3Ag", "space_group": "R-3m", "property": "electric field gradients and quadrupole couplings", "method": {"name": "r²SCAN", "program": "dft", "known_error": "In our tests on 74 crystals, 83 quadrupole couplings of various elements lay typically 10% from the measured ones, and within 25% four times in five, though small ones can be far off."}, "notes": ["The gradients are for atoms at rest. Vzz is the tensor's principal value of largest size. A coupling is the size of eQVzz/h, for the isotope's tabulated quadrupole moment Q (Stone, IAEA, INDC(NDS)-0833, 2021)."], "caution": "Some of these results are doubtful; see the notes after them.", "structure": {"cell": {"a": 6.361, "c": 16.291}, "sites": [["Ba", "6c", 0, 0, 0.3729], ["Mg", "9d", 0.5, 0, 0.5], ["Ag", "3a", 0, 0, 0]], "relaxed_in": "r²SCAN", "starting_structure": "a calculated one from the Alexandria database"}, "values": {"sites": {"Ba": {"Vzz_1e21_V_per_m2": -4.98, "asymmetry": 0.0, "isotope": "137Ba", "quadrupole_coupling_size_MHz": 28.4, "highest_NQR_line_MHz": 14.2}, "Mg": {"Vzz_1e21_V_per_m2": 0.48, "asymmetry": 0.61, "Vzz_axis": "towards a neighbouring Ag", "isotope": "25Mg", "quadrupole_coupling_size_MHz": 2.3, "highest_NQR_line_MHz": 0.649}, "Ag": {"Vzz_1e21_V_per_m2": -5.05, "asymmetry": 0.0}}}, "ground_state": {"method": "r²SCAN", "program": "dft", "energy_above_hull_meV_per_atom": 64, "magnetic_order": "none"}, "notes_on_the_results": {"notes": ["At Ba and Ag, a coarser mesh of k-points may change the gradient by up to a quarter, or by 0.04 × 10²¹ V/m² where it is small."]}, "run_times": {"this_property": ["r²SCAN single point with electric field gradients (6 atoms, 13×13×13 k-mesh): 10 s on 16 vCPUs (AMD EPYC).", "r²SCAN single point with electric field gradients (6 atoms, 1,024 k-points): 18 s on 4 vCPUs (AMD EPYC).", "Together these used 3.9 vCPU-minutes."]}}